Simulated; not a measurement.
{"formula": "Mg17Al12", "space_group": "I-43m", "property": "electric field gradients and quadrupole couplings", "method": {"name": "r²SCAN", "program": "dft", "known_error": "In our tests on 74 crystals, 83 quadrupole couplings of various elements lay typically 10% from the measured ones, and within 25% four times in five, though small ones can be far off."}, "notes": ["The gradients are for atoms at rest. Vzz is the tensor's principal value of largest size. A coupling is the size of eQVzz/h, for the isotope's tabulated quadrupole moment Q (Stone, IAEA, INDC(NDS)-0833, 2021). A site's number counts its element's sites in the structure's order."], "caution": "Some of these results are doubtful; see the notes after them.", "values": {"sites": {"Mg1": {"Vzz_1e21_V_per_m2": 0.0}, "Mg2": {"Vzz_1e21_V_per_m2": 0.16, "asymmetry": 0.0, "isotope": "25Mg", "quadrupole_coupling_size_MHz": 0.773, "highest_NQR_line_MHz": 0.232}, "Mg3": {"Vzz_1e21_V_per_m2": 0.44, "asymmetry": 0.79, "isotope": "25Mg", "quadrupole_coupling_size_MHz": 2.14, "highest_NQR_line_MHz": 0.584}, "Al": {"Vzz_1e21_V_per_m2": -0.24, "asymmetry": 0.02, "Vzz_axis": "at 61° to its shortest bond (to Al)", "isotope": "27Al", "quadrupole_coupling_size_MHz": 0.838, "highest_NQR_line_MHz": 0.251}}}, "structure": {"cell": {"a": 10.459}, "sites": [["Mg", "2a", 0, 0, 0], ["Mg", "8c", 0.1726, 0.1726, 0.1726], ["Mg", "24g", 0.1432, 0.1432, 0.4592], ["Al", "24g", 0.0907, 0.0907, 0.7237]], "relaxed_in": "r²SCAN", "starting_structure": "a calculated one from the Materials Project"}, "ground_state": {"method": "r²SCAN", "program": "dft", "energy_above_hull_meV_per_atom": 1, "magnetic_order": "none"}, "notes_on_the_results": {"notes": ["At Al, a coarser mesh of k-points changes the gradient by 16%.", "Among the atoms of Al, Vzz lies along 12 different directions.", "By Löwdin's projections, Al's p orbital along the axis of Vzz holds 1.13 electrons, and the two across it 0.98 each on average. These counts move charge from anions to cations, so they compare only between sites with like neighbours, and to about 0.03 electron. In our tests an imbalance of under 0.2 electron followed the gradient poorly.", "At Mg2 and Mg3, a coarser mesh of k-points may change the gradient by up to a quarter, or by 0.04 × 10²¹ V/m² where it is small."]}, "run_times": {"this_property": ["r²SCAN single point with electric field gradients (29 atoms, 6×6×6 k-mesh): 10 s on 16 vCPUs (AMD EPYC).", "r²SCAN single point with electric field gradients (29 atoms, 5×5×5 k-mesh): 21 s on 4 vCPUs (AMD EPYC).", "r²SCAN single point (29 atoms, 6×6×6 k-mesh): 15 s on 16 vCPUs (AMD EPYC).", "Together these used 8.1 vCPU-minutes."]}}